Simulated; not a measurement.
{"formula": "TlAgTe", "space_group": "Pnma", "property": "point defect", "of": {"defect": "I on Te's site"}, "method": {"name": "r²SCAN+rVV10 supercell at one k-point, searched from several starting structures in PBEsol, corrected for its size, and set against HSE06's band edges", "program": "VASP 6.6.1, with our DFT code for the band edges and the permittivity, and pydefect 0.10.1 for the correction"}, "notes": ["Charges from +1 to −1 were calculated, in a supercell of 48 atoms whose images lie 11.7 Å apart. There, at one mean-value k-point, away from Γ, VASP relaxed ten defect structures with PBEsol, and then, with r²SCAN+rVV10, the best at each charge that the defect held. A relaxation stops, often at its first step in the second functional, once it is predicted to gain under 4 meV more in the first or 8 meV in the second, and that gain is counted. One that runs out of steps may have up to 50 meV left. The size correction (after Kumagai and Oba) uses a static permittivity of 30 to 44 by axis.", "I₂ is taken as no richer than at 1000 K and 1 bar, and all else is at 0 K.", "Only the nearest neighbours are listed, so longer bonds may be left out.", "The remaining notes are on the crystal's structure and ground state.", "r²SCAN+rVV10 puts Cu's and Ag's filled d levels too high, so such a compound's gap is typically 0.6 to 1.1 eV too narrow, and can close.", "With spin–orbit coupling a gap in r²SCAN+rVV10 is usually too narrow, so it needn't be nearer the real one than the gap without."], "caution": "Some of these results are doubtful; see the notes after them.", "structure": {"cell": {"a": 8.696, "b": 4.885, "c": 7.823}, "sites": [["Tl", "4c", 0.0144, 0.25, 0.1761], ["Ag", "4c", 0.335, 0.25, 0.916], ["Te", "4c", 0.1842, 0.25, 0.6013]], "relaxed_in": "r²SCAN+rVV10", "starting_structure": "a measured one from the Crystallography Open Database"}, "values": {"host_band_gap_eV": 1.08, "stable_charges": [1, 0], "transition_levels": [{"charges": "+1/0", "above_valence_band_eV": 1.08, "below_conduction_band_eV": 0.0, "kind": "shallow donor"}], "formation_energy_with_fermi_level_at_valence_band_top_eV": {"+1": 0.17, "0": 1.26}, "formation_energy_with_fermi_level_in_mid_gap_eV": 0.72, "growth_for_these_energies": {"favours_the_defect": "most", "chemical_potentials_from_elements_at_0_K_eV": {"I": -1.06, "Te": -0.34}, "in_equilibrium_with": ["elemental Ag", "solid TlI from the Materials Project"]}}, "ground_state": {"method": "r²SCAN+rVV10", "program": "our DFT code", "energy_above_hull_meV_per_atom": 0, "magnetic_order": "none"}, "repeats": [{"of": "the study of a defect", "report": ["With r²SCAN+rVV10, our DFT code recomputed the charge states that are stable or nearly so, on VASP's structures, with its own PAW files and elemental energies. The conditions of growth, the permittivity and HSE06's shift of the band edges weren't recomputed. Our DFT code's orbitals weren't examined, so VASP's runs decide which states count, and which of them move with a band edge. VASP's values are in brackets. Counting from the valence-band top, it has (+1/0) shallow, under 0.01 eV from the conduction-band bottom by a hydrogen-like model (shallow, under 0.01 eV from the conduction-band bottom by a hydrogen-like model). The defect's formation energy in mid-gap is 0.74 eV (0.72 eV). A shallow level comes from our DFT code's own mass, but the search for a deeper state wasn't repeated.", "VASP finds no acceptor level, and the states that our DFT code repeated give none. A shallow level is a hydrogen-like estimate from our DFT code's own mass, and the search for a deeper state wasn't repeated."], "run_times": {"this_calculation": ["Our DFT code, r²SCAN+rVV10 single point, 2 runs (48 atoms, 1 k-point): 48 s and 67 s (charged cell) on 4 vCPUs (Intel Xeon).", "pydefect, finite-size charge corrections: 2 s on 4 vCPUs (AMD EPYC).", "Our DFT code, r²SCAN+rVV10 single point with band energies (12 atoms, 72 k-points, bands at 4 k-points): 29 s on 4 vCPUs (Intel Xeon).", "Our DFT code, r²SCAN+rVV10 single point with band energies (12 atoms, 72 k-points, bands at 26 k-points): 12 s on 16 vCPUs (Intel Xeon).", "Together these used 13 vCPU-minutes."]}}], "notes_on_the_results": {"notes": ["Aligned by the mean electrostatic potential, HSE06's valence-band top lies 0.23 eV below r²SCAN+rVV10's, and its conduction-band bottom 0.03 eV above r²SCAN+rVV10's, whose gap is 0.83 eV with the supercell's settings. These values leave out spin–orbit coupling, which narrows the ground state's gap by 0.25 eV. Unless it is said below, a deep level stays put while those edges move, so its depth changes by that edge's shift.", "The level (+1/0) is shallow: no deeper state of its electron was found by a search that began in PBEsol, and a hydrogen-like model with a calculated band mass of 0.27 free-electron masses binds it by under 0.01 eV.", "At a charge of +1, it has 4 Ag at 2.96 to 3.56 Å and 3 Tl at 3.54 to 3.60 Å, where Te had 4 Ag at 2.79 to 3.04 Å and 3 Tl at 3.46 to 3.60 Å.", "At a charge of −1 the extra electrons spread widely from each of the search's usual starting structures that settled in PBEsol, whose conduction band lies too low. So four distorted starting structures were relaxed again at a k-point where that band lies 0.21 eV higher. The lowest structure that kept those electrons localised gave no such state back at the usual k-point, with its atoms held. A DX centre isn't ruled out."], "on_the_method": {"known_error": "Twenty donors' levels were 0.15 eV from measured ones on average, but the seven deeper than 0.1 eV were 0.4 off and the worst 1.4; formation energies were 0.5 eV off for Schottky and Frenkel pairs, nearly all in halides, and a like calculation of neutral oxygen vacancies was 0.8 eV off."}}, "run_times": {"this_property": ["Our DFT code, r²SCAN single point, 2 runs (12 atoms): 9 s (45 k-points) and 13 s (128 k-points) on 4 vCPUs (Intel Xeon 6975P-C).", "Our DFT code, r²SCAN single point with band energies, 5 runs (12 atoms, 72 k-points): from 12 s (bands at 10 k-points) to 38 s (bands at 87 k-points) on 4 vCPUs, summing to 1.9 min.", "Our DFT code, HSE06 single point with band energies (12 atoms, 54 k-points, bands at 8 k-points): 5.2 min on 16 vCPUs (AMD EPYC).", "Our DFT code, HSE06 single point (12 atoms, 54 k-points): 2.1 min on 16 vCPUs (AMD EPYC).", "Our DFT code, r²SCAN single point with band energies (12 atoms, 72 k-points, bands at 4 k-points): 17 s on 4 vCPUs (AMD EPYC).", "Our DFT code, r²SCAN DFPT Γ-point phonons, permittivity and Born charges with their ground state (12 atoms, 72 k-points, 270-point k-mesh for the density and further k-points of its own for the field's response): 3.3 min on 16 vCPUs (AMD EPYC).", "pydefect, finite-size charge corrections, 10 runs: 2 to 3 s each on 4 vCPUs, summing to 23 s.", "Its runs, timed or not, include those on the perfect crystal, and any on an element, but not those behind its hull of competing phases."]}}